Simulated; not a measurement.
{"formula": "LiPuH2Cl8", "space_group": "P-1", "property": "magnetic ground state among collinear orders", "method": {"name": "r²SCAN+rVV10", "program": "dft", "known_error": "On compounds of Ce, Yb and the actinides in our tests, it told rightly whether a magnet has a net moment or is an antiferromagnet in 29 of 41, and gave moments to 30 of 43 that have no magnetic order."}, "notes": ["The moments are spins alone, and a site's is that within a sphere whose radius is about 0.4 of its atom's shortest bond.", "A label such as Cl1 counts that element's sites, in the structure's order.", "The values with spin–orbit coupling rest on a further run, with no atom moved and the spins started along c. All the others leave it out. A small change in an actinide's spin doesn't show that the coupling matters little.", "A partly filled 5f shell has several states in r²SCAN, and a calculation can end in one that is up to 0.1 eV per atom above the lowest, with another gap and another ranking of the magnetic orders.", "The moments on plutonium are the spins alone, without the orbital moment, which opposes the spin and is usually as large or larger. The real moments on plutonium, and their order, may be quite different, or they may vanish.", "r²SCAN puts the filled 5f levels of plutonium too high and the empty ones too low, so the real gap may be much wider than r²SCAN's, as it was by 1.5 to 2 eV in our tests of three dioxides."], "caution": "Some of these results are doubtful; see the notes after them.", "values": {"magnetic_order": "antiferromagnetic", "kind_of_order_is_decided_in_this_method": true, "net_moment_μB_per_formula_unit": 0.0, "site_moments_μB": {"Pu": [3.16, -3.16], "Cl1": [0.05, -0.05], "Cl2": [0.05, -0.05], "Cl3": [0.06, -0.06]}, "with_spin_orbit": {"sizes_of_spin_moments_μB": {"Pu": 2.95}}, "without_it_on_the_same_k_points": {"sizes_of_spin_moments_μB": {"Pu": 3.16}}, "list_of_orders": [{"order": "the ground state's order (spins opposed in none of the Pu–Pu pairs at 6.00 Å, all at 6.30 Å and all at 7.36 Å)", "energy_meV_per_magnetic_atom": -133}, {"order": "spins opposed in none of the Pu–Pu pairs at 6.00 Å, none at 6.30 Å and all at 7.36 Å", "energy_meV_per_magnetic_atom": -132}, {"order": "spins opposed in all of the Pu–Pu pairs at 6.00 Å, none at 6.30 Å and all at 7.36 Å", "energy_meV_per_magnetic_atom": -1.3}, {"order": "spins opposed in all of the Pu–Pu pairs at 6.00 Å, none at 6.30 Å and none at 7.36 Å", "energy_meV_per_magnetic_atom": -1.0}, {"order": "parallel spins", "energy_meV_per_magnetic_atom": 0}]}, "structure": {"cell": {"a": 5.995, "b": 6.3, "c": 7.36, "alpha": 90.09, "beta": 89.85, "gamma": 90.28}, "sites": [["Li", "1a", 0, 0, 0], ["Pu", "1b", 0, 0, 0.5], ["H", "2i", 0.2731, 0.6491, 0.8265], ["Cl", "2i", 0.2312, 0.1688, 0.747], ["Cl", "2i", 0.2331, 0.1644, 0.252], ["Cl", "2i", 0.2514, 0.6845, 0.505], ["Cl", "2i", 0.2621, 0.6763, 1.0011]], "relaxed_in": "r²SCAN+rVV10", "starting_structure": "a calculated one from the Alexandria database"}, "ground_state": {"method": "r²SCAN+rVV10", "program": "dft", "energy_above_hull_meV_per_atom": 36}, "notes_on_the_results": {"notes": ["By their coarse meshes of k-points, the list's energies can be several meV off.", "Spins are parallel out to 6.00 Å, and opposed in all of the Pu–Pu pairs at 6.30 Å and in all at 7.36 Å. The spins form alternating (0 1 −1) layers, 4.8 Å apart.", "This is the lowest state found from 12 collinear starts. The list's distances and energies, per Pu, are from rougher runs with fewer k-points, on the structure relaxed from parallel spins. With the full k-points, and relaxed only where that promised a gain, this state lies 0.9 meV per Pu below parallel spins. Relaxing this order promised next to no gain, so its structure is the one to which the parallel start relaxed. The list leaves out further states, from −0.6 up.", "The list's differences are far larger than the final runs', so its states probably have other fillings of the orbitals, and those differences aren't couplings of the spins."]}}